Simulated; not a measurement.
{"title": "Infrared bands before and after a step. Later ligand exchange, on amorphous InGaZnO₄ with 6.9 OH per nm²: first AlCl₃ monomer binds at O–H and loses Cl as HCl; and in this step the grafted group loses Cl as HCl to another O–H", "sort": "later ligand exchange", "process": "Steps of this sort occur in a precursor's half-cycle of atomic layer deposition. These molecules and this surface are one of many combinations that were calculated for comparison, and need not be a working process.", "equation": "O–H* + O–AlCl₂* → (O)₂AlCl* + HCl", "notation": "A star marks what is bound to the surface. The atoms before a grafted atom count the surface's hydrogens that its ligands have taken, and it may be bonded to more.", "surface": "amorphous InGaZnO₄ with 6.9 OH per nm², carrying the product of O–H* + AlCl₃ → O–AlCl₂* + HCl. Its Al atom is bonded to one O and one OH of the face's own", "molecules": ["AlCl₃, aluminium trichloride", "HCl, hydrogen chloride"], "series": [{"series": "on several surfaces: first AlCl₃ monomer binds at X–H and loses Cl as HCl; and in this step the grafted group loses Cl as HCl to another X–H", "what_changes": "the surface", "here": "amorphous InGaZnO₄ with 6.9 OH per nm²"}, {"series": "on amorphous InGaZnO₄ with 6.9 OH per nm²: first MCl₃ binds at O–H and loses Cl as HCl; and in this step the grafted group loses Cl as HCl to another O–H", "what_changes": "the central atom M", "here": "Al"}, {"series": "on amorphous InGaZnO₄ with 6.9 OH per nm²: first AlL₃ binds at O–H and loses L as HL; and in this step the grafted group loses L as HL to another O–H", "what_changes": "the ligand L", "here": "Cl"}, {"series": "on amorphous InGaZnO₄ with 6.9 OH per nm²: AlCl₃ monomer loses one Cl after another, the first as it arrives from the gas", "what_changes": "the number of ligands already lost", "here": 1}], "method": {"structures": "The slab was cut from a glass that the learned potential PET-MAD-S 1.6 quenched from the melt, and that r²SCAN+rVV10 relaxed to zero stress. Its lower part is held, and carries three split water molecules. That potential placed the water, and annealed the slab, and r²SCAN+rVV10 then chose among several forms. This is one patch of 1.2 nm² of one glass, whose sites differ from each other and from other patches'. A learned potential (or in a few steps a rule) proposed the step's product, and r²SCAN+rVV10 in our DFT code relaxed it and the surface before the step. Lower forms may exist. The periodic cell is 10.83 by 10.76 Å at 88°, with about 10 Å of vacuum along z. For this record each method relaxed all but the 49 held atoms again, in that same cell, by our quasi-Newton optimiser on VASP's forces, to 0.015 eV/Å unless a doubt says otherwise.", "dft": "Plane-wave PAW DFT in VASP 6.6.1, with a cutoff of 520 eV, the Γ point alone, Gaussian smearing of 0.01 eV, a dipole correction, and no spin unless a note says so. A value is r²SCAN+rVV10's unless it names another method.", "vibrations": "Each method's force constants are from central differences of its forces, at ±0.03 Å, or ±0.015 Å for an H on C, N, O, F or another H. Only the atoms whose positions are listed move: the added and the reacting groups, some other groups whose bond to H the step stretches, shortens or turns, and some of the atoms that hold them. The others are held in place, and atoms that a translation of the slab relates share their constants.", "bands": "A band gathers nearby modes with one assignment, and gives their summed intensity and their mean wavenumber, weighted by the intensities of r²SCAN+rVV10's modes. Another method's modes, and those with every moving H replaced by D, are matched by overlap, and left out where that is poor. Modes under 300 cm⁻¹ aren't given, nor the slab's own, nor most that are dark because like groups move out of phase. A band's coupling is the kinetic energy that the held neighbours would have as free masses, as a share of its own. It's stated from 4%, where the band is less sure, and the band is left out from 8%, or from 30% for a ligand's own motion. Some that are given still lie among the slab's own phonons, and would mix with them.", "assignments": "Our code makes the assignments, by each bond's share of the potential energy and the bends' kinetic energies. Shares are rough for bends, and for bonds in a ring or a bridge, so a name with a share under half is unsure too. “On” lists a group's bonded neighbours, and a dash says nothing of a bond's order. Symmetric and antisymmetric compare a bridge's bonds to like atoms, and otherwise the like bonds of the atom that is named first. A skeletal bend changes the directions of the named atom's bonds to heavy atoms. Its share is scaled down above 1100 cm⁻¹, where such motion is mostly recoil. A group is called hydrogen-bonded if its H points towards a C, N, O or F within 2.2 Å, and weakly so within 2.6 Å. Those limits are 2.3 and 2.9 Å for a heavier chalcogen or halogen, and 1.8 and 2.05 Å for a hydride. A force constant is the Cartesian one between the bond's two atoms, along the bond, and not a valence one.", "intensities": "An intensity is the usual double-harmonic one, per mole of cells, for only the named directions of the field. The normal one is from the slope of the whole cell's dipole, so it includes the slab's screening, and is that for a field in the vacuum. The in-plane one sums both directions, from PBEsol's Born charges by perturbation theory, with no dipole correction. These are rough on so few k-points, and what their sum misses zero by is taken off the slab's own heavy atoms.", "anharmonicity": "“With anharmonicity” is an estimate for stretches of H, which takes each bond as a Morse oscillator whose exponent is from DFT's forces at ±0.06 Å, with one exponent for all of a carbon's H. It's rough for hydrogen-bonded groups."}, "known_errors": ["Against 27 measured bands of groups on oxides and nitrides, mostly as powders or films, r²SCAN+rVV10's wavenumbers (with anharmonicity for stretches of H, and otherwise harmonic) are a median 1.5% off, or 27 cm⁻¹, with 11 too high. 25 are within 6%, and the worst is 9% off. Of 24 differences of 20 cm⁻¹ or more between like bands, 19 have the right sign, and their median error is 60%. 2 more measured bands couldn't be matched with a calculated one. 1 hadn't finished, and couldn't turn the verdict. That missed our marks, which were a median of 2.5%, nine in ten within 6%, four signs in five, and differences to 50%.", "Intensities weren't checked on surfaces. In 21 measured bands of 8 small gases, r²SCAN+rVV10's are a median 18% off, and lie between 0.7 and 1.6 times the measured ones, which are themselves unsure by 10 to 20%.", "On 10 structures, letting one more shell of atoms move moved the bands above 1200 cm⁻¹ by a median of under 0.1% (at most 0.9%), and moved or split the lower ones by a median 0.7% (at most 7.4%). The former's intensities of over 10 km/mol changed by a median of under 1% (at most 87%).", "On 10 structures, a cutoff of 800 eV with finer grids (or on a metal a finer k-mesh and semicore shells) moved the bands above 1200 cm⁻¹ by a median 0.4% (at most 0.9%), and moved or split the lower ones by a median 0.2% (at most 2.1%). The former's intensities of over 10 km/mol changed by a median 3% (at most 25%).", "Wavenumbers are unscaled, and are for this one structure at rest, with its periodic images moving in phase. Overtones, Fermi resonances, line widths, temperature, other conformers and sites, and coupling to groups that are held are all left out."], "doubts": ["Some of these results are doubtful; see the notes after them."], "before_the_step": {"moving_atoms": "AlGa₂InZn₂H₇O₉Cl₂", "modes_given": "26 of 72", "bands": [{"assignment": "O–H stretch of OH on Ga", "at": "O66 O96", "modes": 2, "harmonic_per_cm": {"r²SCAN+rVV10": 3806, "rev-vdW-DF2": 3671, "PBEsol": 3702}, "range_per_cm": [3803, 3808], "with_anharmonicity_per_cm": 3620, "harmonic_with_D_per_cm": 2771, "normal_intensity_km_per_mol": {"r²SCAN+rVV10": 17, "rev-vdW-DF2": 18, "PBEsol": 20}, "bond_Å": {"r²SCAN+rVV10": 0.962, "rev-vdW-DF2": 0.973, "PBEsol": 0.973}, "force_constant_eV_per_Å2": 49.9}, {"assignment": "O–H stretch of OH on Ga and In", "at": "O76 O82", "modes": 2, "harmonic_per_cm": {"r²SCAN+rVV10": 3758, "rev-vdW-DF2": 3623, "PBEsol": 3645}, "range_per_cm": [3749, 3773], "by_field_per_cm": {"normal": 3765, "in_plane": 3753}, "with_anharmonicity_per_cm": 3572, "harmonic_with_D_per_cm": 2735, "normal_intensity_km_per_mol": {"r²SCAN+rVV10": 40, "rev-vdW-DF2": 34, "PBEsol": 37}, "bond_Å": {"r²SCAN+rVV10": 0.965, "rev-vdW-DF2": 0.977, "PBEsol": 0.977}, "force_constant_eV_per_Å2": 48.5}, {"assignment": "O–H stretch of hydrogen-bonded OH on two Zn", "at": "O61", "modes": 1, "harmonic_per_cm": {"r²SCAN+rVV10": 3651, "rev-vdW-DF2": 3457, "PBEsol": 3429}, "with_anharmonicity_per_cm": 3452, "harmonic_with_D_per_cm": 2658, "normal_intensity_km_per_mol": {"r²SCAN+rVV10": 22, "rev-vdW-DF2": 21, "PBEsol": 21}, "in_plane_intensity_km_per_mol": {"PBEsol": 400}, "bond_Å": {"r²SCAN+rVV10": 0.971, "rev-vdW-DF2": 0.985, "PBEsol": 0.988}, "force_constant_eV_per_Å2": 45.7, "hydrogen_bond": "2.17 Å from H to O"}, {"assignment": "O–H stretch of hydrogen-bonded OH on Ga and In", "at": "O102", "modes": 1, "harmonic_per_cm": {"r²SCAN+rVV10": 3340, "rev-vdW-DF2": 3200, "PBEsol": 3121}, "with_anharmonicity_per_cm": 3078, "harmonic_with_D_per_cm": 2436, "normal_intensity_km_per_mol": {"r²SCAN+rVV10": 15, "rev-vdW-DF2": 12, "PBEsol": 13}, "in_plane_intensity_km_per_mol": {"PBEsol": 2300}, "bond_Å": {"r²SCAN+rVV10": 0.984, "rev-vdW-DF2": 0.997, "PBEsol": 1.003}, "force_constant_eV_per_Å2": 39.3, "hydrogen_bond": "1.77 Å from H to O"}, {"assignment": "O–H stretch of hydrogen-bonded OH on Al and In", "at": "O99", "modes": 1, "harmonic_per_cm": {"r²SCAN+rVV10": 3058, "rev-vdW-DF2": 2938, "PBEsol": 2655}, "with_anharmonicity_per_cm": 2748, "harmonic_with_D_per_cm": 2230, "normal_intensity_km_per_mol": {"r²SCAN+rVV10": 210, "rev-vdW-DF2": 190, "PBEsol": 260}, "in_plane_intensity_km_per_mol": {"PBEsol": 1100}, "bond_Å": {"r²SCAN+rVV10": 0.999, "rev-vdW-DF2": 1.012, "PBEsol": 1.031}, "force_constant_eV_per_Å2": 32.6, "hydrogen_bond": "1.63 Å from H to O"}, {"assignment": "bend of OH on Al and In", "at": "O99", "modes": 1, "harmonic_per_cm": {"r²SCAN+rVV10": 1212, "rev-vdW-DF2": 1169, "PBEsol": 1222}, "harmonic_with_D_per_cm": 879, "normal_intensity_km_per_mol": {"r²SCAN+rVV10": 6.7, "rev-vdW-DF2": 6.6, "PBEsol": 6.9}, "in_plane_intensity_km_per_mol": {"PBEsol": 68}}, {"assignment": "bend of OH on Ga and In", "at": "O102", "modes": 1, "harmonic_per_cm": {"r²SCAN+rVV10": 1089, "rev-vdW-DF2": 1073, "PBEsol": 1088}, "harmonic_with_D_per_cm": 802, "normal_intensity_km_per_mol": {"r²SCAN+rVV10": 5.8, "rev-vdW-DF2": 3.5, "PBEsol": 3.2}, "in_plane_intensity_km_per_mol": {"PBEsol": 100}}, {"assignment": "bend of OH on Ga and In", "at": "O76", "modes": 1, "harmonic_per_cm": {"r²SCAN+rVV10": 972, "rev-vdW-DF2": 944, "PBEsol": 938}, "harmonic_with_D_per_cm": 735, "normal_intensity_km_per_mol": {"r²SCAN+rVV10": 13, "rev-vdW-DF2": 12, "PBEsol": 4.5}, "in_plane_intensity_km_per_mol": {"PBEsol": 170}}, {"assignment": "bend of OH on Al and In", "at": "O99", "share_percent": 53, "modes": 1, "harmonic_per_cm": {"r²SCAN+rVV10": 890, "PBEsol": 964}, "normal_intensity_km_per_mol": {"r²SCAN+rVV10": 120, "PBEsol": 52}, "in_plane_intensity_km_per_mol": {"PBEsol": 24}}, {"assignment": "bend of OH on Ga", "at": "O66", "modes": 1, "harmonic_per_cm": {"r²SCAN+rVV10": 876, "rev-vdW-DF2": 866, "PBEsol": 860}, "harmonic_with_D_per_cm": 634, "normal_intensity_km_per_mol": {"r²SCAN+rVV10": 0.1, "rev-vdW-DF2": 24, "PBEsol": 14}, "in_plane_intensity_km_per_mol": {"PBEsol": 160}}, {"assignment": "bend of OH on two Zn", "at": "O61", "share_percent": 41, "mixed_with": "bend of OH on Ga (28%); bend of OH on Al and In (28%)", "modes": 1, "harmonic_per_cm": {"r²SCAN+rVV10": 871, "PBEsol": 894}, "harmonic_with_D_per_cm": 638, "normal_intensity_km_per_mol": {"r²SCAN+rVV10": 3.1, "PBEsol": 5.8}, "in_plane_intensity_km_per_mol": {"PBEsol": 310}}, {"assignment": "bend of OH on Ga and In", "at": "O82 O102", "share_percent": 75, "modes": 2, "harmonic_per_cm": {"r²SCAN+rVV10": 849, "rev-vdW-DF2": 836, "PBEsol": 841}, "range_per_cm": [832, 860], "by_field_per_cm": {"normal": 857, "in_plane": 848}, "harmonic_with_D_per_cm": 630, "normal_intensity_km_per_mol": {"r²SCAN+rVV10": 14, "rev-vdW-DF2": 14, "PBEsol": 22}, "in_plane_intensity_km_per_mol": {"PBEsol": 210}}, {"assignment": "Al–O stretch of O on Al and two Zn", "at": "O94", "share_percent": 51, "mixed_with": "skeletal bend at Zn on four O (17%)", "modes": 1, "harmonic_per_cm": {"r²SCAN+rVV10": 839, "rev-vdW-DF2": 809, "PBEsol": 814}, "harmonic_with_D_per_cm": 848, "normal_intensity_km_per_mol": {"r²SCAN+rVV10": 27, "rev-vdW-DF2": 43, "PBEsol": 33}, "in_plane_intensity_km_per_mol": {"PBEsol": 380}, "bond_Å": {"r²SCAN+rVV10": 1.727, "rev-vdW-DF2": 1.742, "PBEsol": 1.738}, "force_constant_eV_per_Å2": 18.8}, {"assignment": "bend of OH on Ga", "at": "O96", "share_percent": 62, "mixed_with": "bend of OH on two Zn (36%)", "modes": 1, "harmonic_per_cm": {"r²SCAN+rVV10": 819, "rev-vdW-DF2": 817, "PBEsol": 813}, "normal_intensity_km_per_mol": {"r²SCAN+rVV10": 0.2, "rev-vdW-DF2": 0.2, "PBEsol": 12}, "in_plane_intensity_km_per_mol": {"PBEsol": 14}}, {"assignment": "bend of OH on two Zn", "at": "O61", "modes": 1, "harmonic_per_cm": {"r²SCAN+rVV10": 719, "rev-vdW-DF2": 731, "PBEsol": 743}, "harmonic_with_D_per_cm": 529, "normal_intensity_km_per_mol": {"r²SCAN+rVV10": 1.2, "rev-vdW-DF2": 0.5, "PBEsol": 0.4}, "in_plane_intensity_km_per_mol": {"PBEsol": 95}}, {"assignment": "Al–O stretch of OH on Al and In", "at": "O99", "modes": 1, "harmonic_per_cm": {"r²SCAN+rVV10": 703, "rev-vdW-DF2": 676, "PBEsol": 693}, "harmonic_with_D_per_cm": 699, "normal_intensity_km_per_mol": {"r²SCAN+rVV10": 46, "rev-vdW-DF2": 42, "PBEsol": 50}, "in_plane_intensity_km_per_mol": {"PBEsol": 130}, "bond_Å": {"r²SCAN+rVV10": 1.786, "rev-vdW-DF2": 1.801, "PBEsol": 1.79}, "force_constant_eV_per_Å2": 13.2}, {"assignment": "Ga–O stretch of OH on Ga", "at": "O66", "modes": 1, "harmonic_per_cm": {"r²SCAN+rVV10": 675, "rev-vdW-DF2": 643, "PBEsol": 661}, "harmonic_with_D_per_cm": 681, "normal_intensity_km_per_mol": {"r²SCAN+rVV10": 11, "rev-vdW-DF2": 11, "PBEsol": 12}, "in_plane_intensity_km_per_mol": {"PBEsol": 110}, "bond_Å": {"r²SCAN+rVV10": 1.793, "rev-vdW-DF2": 1.805, "PBEsol": 1.788}, "force_constant_eV_per_Å2": 19.6}, {"assignment": "Ga–O stretch of OH on Ga", "at": "O96", "modes": 1, "harmonic_per_cm": {"r²SCAN+rVV10": 628, "rev-vdW-DF2": 595, "PBEsol": 599}, "normal_intensity_km_per_mol": {"r²SCAN+rVV10": 5.9, "rev-vdW-DF2": 4.3, "PBEsol": 4.7}, "in_plane_intensity_km_per_mol": {"PBEsol": 200}, "bond_Å": {"r²SCAN+rVV10": 1.818, "rev-vdW-DF2": 1.833, "PBEsol": 1.823}, "force_constant_eV_per_Å2": 16.8}, {"assignment": "bend of OH on Ga and In", "at": "O82", "modes": 1, "harmonic_per_cm": {"r²SCAN+rVV10": 600, "rev-vdW-DF2": 584, "PBEsol": 570}, "harmonic_with_D_per_cm": 466, "normal_intensity_km_per_mol": {"r²SCAN+rVV10": 1.2, "rev-vdW-DF2": 1.9, "PBEsol": 0.5}, "in_plane_intensity_km_per_mol": {"PBEsol": 230}}, {"assignment": "Al–Cl stretch of Cl on Al", "at": "Cl106", "share_percent": 68, "modes": 1, "harmonic_per_cm": {"r²SCAN+rVV10": 538, "rev-vdW-DF2": 519, "PBEsol": 525}, "harmonic_with_D_per_cm": 534, "normal_intensity_km_per_mol": {"r²SCAN+rVV10": 44, "rev-vdW-DF2": 41, "PBEsol": 39}, "bond_Å": {"r²SCAN+rVV10": 2.097, "rev-vdW-DF2": 2.11, "PBEsol": 2.103}, "force_constant_eV_per_Å2": 14.0}, {"assignment": "antisymmetric Zn–O stretch of O on Al and two Zn", "at": "O94", "share_percent": 47, "mixed_with": "skeletal bend at Al on two Cl and two O (15%)", "modes": 1, "harmonic_per_cm": {"r²SCAN+rVV10": 472, "rev-vdW-DF2": 457, "PBEsol": 462}, "harmonic_with_D_per_cm": 474, "normal_intensity_km_per_mol": {"r²SCAN+rVV10": 0.8, "rev-vdW-DF2": 2.5, "PBEsol": 4.1}, "in_plane_intensity_km_per_mol": {"PBEsol": 70}, "bond_Å": {"r²SCAN+rVV10": 1.944, "rev-vdW-DF2": 1.95, "PBEsol": 1.938}, "force_constant_eV_per_Å2": 7.3}, {"assignment": "In–O stretch of OH on Ga and In", "at": "O82", "share_percent": 55, "mixed_with": "bend of OH on Ga and In (15%)", "coupling_percent": 4, "modes": 1, "harmonic_per_cm": {"r²SCAN+rVV10": 456, "rev-vdW-DF2": 445, "PBEsol": 457}, "normal_intensity_km_per_mol": {"r²SCAN+rVV10": 3.7, "rev-vdW-DF2": 0.7, "PBEsol": 0.6}, "in_plane_intensity_km_per_mol": {"PBEsol": 120}, "bond_Å": {"r²SCAN+rVV10": 2.146, "rev-vdW-DF2": 2.161, "PBEsol": 2.154}, "force_constant_eV_per_Å2": 7.2}, {"assignment": "skeletal bend at Al on two Cl and two O", "at": "Al105", "share_percent": 20, "mixed_with": "In–O stretch of OH on Al and In (16%)", "coupling_percent": 5, "modes": 1, "harmonic_per_cm": {"r²SCAN+rVV10": 450, "rev-vdW-DF2": 433, "PBEsol": 442}, "normal_intensity_km_per_mol": {"r²SCAN+rVV10": 40, "rev-vdW-DF2": 35, "PBEsol": 34}, "in_plane_intensity_km_per_mol": {"PBEsol": 94}}], "strongest_left_out_for_their_coupling": ["Ga–O stretch of OH on Ga and In", "torsion of OH on Ga", "In–O stretch of OH on Ga and In", "In–O stretch of OH on Al and In", "antisymmetric Zn–O stretch of OH on two Zn", "symmetric Zn–O stretch of OH on two Zn"], "agreement": "rev-vdW-DF2's wavenumbers lie a mean 3.0% below r²SCAN+rVV10's, and it agrees on the order of 49 of 50 pairs of bands 20 to 200 cm⁻¹ apart. PBEsol's wavenumbers lie a mean 2.0% below r²SCAN+rVV10's, and it agrees on the order of 63 of 64 pairs of bands 20 to 200 cm⁻¹ apart.", "positions_Å": "O61 2.85 8.66 14.44; Zn62 -1.35 10.99 14.48; In63 1.98 13.51 15.04; O66 -3.70 5.66 16.30; O68 1.78 12.06 13.60; Zn73 -0.58 8.55 15.29; O76 4.08 14.02 15.11; Ga81 -2.33 6.38 15.40; O82 1.70 15.45 15.90; Ga83 -3.96 9.22 14.44; O94 -0.51 10.29 16.10; H95 1.29 15.52 16.77; O96 -5.36 9.34 15.59; H97 -5.34 10.11 16.17; H98 3.39 8.86 15.23; O99 0.34 12.97 16.38; H100 -0.37 13.03 15.68; H101 -4.21 6.32 16.78; O102 1.24 6.69 13.46; H103 1.80 7.33 13.95; H104 4.18 14.82 15.64; Al105 0.47 11.33 17.06; Cl106 0.20 11.20 19.14; Cl107 2.66 11.17 16.59"}, "after_the_step": {"moving_atoms": "AlGaInZn₃H₆O₉Cl", "modes_given": "24 of 66", "bands": [{"assignment": "O–H stretch of OH on Al and In", "at": "O99", "modes": 1, "harmonic_per_cm": {"r²SCAN+rVV10": 3836, "PBEsol": 3707}, "with_anharmonicity_per_cm": 3650, "harmonic_with_D_per_cm": 2793, "normal_intensity_km_per_mol": {"r²SCAN+rVV10": 13, "PBEsol": 9.4}, "bond_Å": {"r²SCAN+rVV10": 0.96, "PBEsol": 0.972}, "force_constant_eV_per_Å2": 50.5}, {"assignment": "O–H stretch of OH on Ga", "at": "O66", "modes": 1, "harmonic_per_cm": {"r²SCAN+rVV10": 3824, "PBEsol": 3724}, "with_anharmonicity_per_cm": 3638, "harmonic_with_D_per_cm": 2784, "normal_intensity_km_per_mol": {"r²SCAN+rVV10": 9.8, "PBEsol": 12}, "bond_Å": {"r²SCAN+rVV10": 0.961, "PBEsol": 0.971}, "force_constant_eV_per_Å2": 50.4}, {"assignment": "O–H stretch of OH on Ga and In", "at": "O82", "modes": 1, "harmonic_per_cm": {"r²SCAN+rVV10": 3805, "PBEsol": 3694}, "with_anharmonicity_per_cm": 3618, "harmonic_with_D_per_cm": 2771, "normal_intensity_km_per_mol": {"r²SCAN+rVV10": 23, "PBEsol": 4.4}, "bond_Å": {"r²SCAN+rVV10": 0.962, "PBEsol": 0.973}, "force_constant_eV_per_Å2": 49.7}, {"assignment": "O–H stretch of OH on Ga and Zn", "at": "O96", "modes": 1, "harmonic_per_cm": {"r²SCAN+rVV10": 3796, "PBEsol": 3694}, "with_anharmonicity_per_cm": 3608, "harmonic_with_D_per_cm": 2764, "normal_intensity_km_per_mol": {"r²SCAN+rVV10": 6.5, "PBEsol": 23}, "in_plane_intensity_km_per_mol": {"PBEsol": 140}, "bond_Å": {"r²SCAN+rVV10": 0.962, "PBEsol": 0.973}, "force_constant_eV_per_Å2": 49.7}, {"assignment": "O–H stretch of weakly hydrogen-bonded OH on two Zn", "at": "O61", "modes": 1, "harmonic_per_cm": {"r²SCAN+rVV10": 3639, "PBEsol": 3441}, "with_anharmonicity_per_cm": 3433, "harmonic_with_D_per_cm": 2649, "normal_intensity_km_per_mol": {"r²SCAN+rVV10": 82, "PBEsol": 99}, "bond_Å": {"r²SCAN+rVV10": 0.971, "PBEsol": 0.986}, "force_constant_eV_per_Å2": 45.3, "hydrogen_bond": "2.31 Å from H to Cl"}, {"assignment": "O–H stretch of hydrogen-bonded OH on Ga and In", "at": "O102", "modes": 1, "harmonic_per_cm": {"r²SCAN+rVV10": 2956, "PBEsol": 2678}, "with_anharmonicity_per_cm": 2614, "harmonic_with_D_per_cm": 2161, "normal_intensity_km_per_mol": {"r²SCAN+rVV10": 39, "PBEsol": 35}, "in_plane_intensity_km_per_mol": {"PBEsol": 4300}, "bond_Å": {"r²SCAN+rVV10": 1.004, "PBEsol": 1.028}, "force_constant_eV_per_Å2": 31.2, "hydrogen_bond": "1.57 Å from H to O"}, {"assignment": "bend of OH on Ga and In", "at": "O102", "modes": 1, "harmonic_per_cm": {"r²SCAN+rVV10": 1227, "PBEsol": 1242}, "harmonic_with_D_per_cm": 899, "normal_intensity_km_per_mol": {"r²SCAN+rVV10": 3.4, "PBEsol": 1.5}, "in_plane_intensity_km_per_mol": {"PBEsol": 160}}, {"assignment": "bend of OH on Ga and In", "at": "O102", "modes": 1, "harmonic_per_cm": {"r²SCAN+rVV10": 970, "PBEsol": 987}, "harmonic_with_D_per_cm": 707, "normal_intensity_km_per_mol": {"r²SCAN+rVV10": 1.4, "PBEsol": 0.6}, "in_plane_intensity_km_per_mol": {"PBEsol": 27}}, {"assignment": "bend of OH on two Zn", "at": "O61", "share_percent": 43, "mixed_with": "bend of OH on Ga and Zn (39%)", "modes": 2, "harmonic_per_cm": {"r²SCAN+rVV10": 833, "PBEsol": 824}, "range_per_cm": [812, 843], "harmonic_with_D_per_cm": 627, "normal_intensity_km_per_mol": {"r²SCAN+rVV10": 37, "PBEsol": 35}, "in_plane_intensity_km_per_mol": {"PBEsol": 200}}, {"assignment": "Al–O stretch of O on Al and two Zn", "at": "O94", "share_percent": 31, "modes": 1, "harmonic_per_cm": {"r²SCAN+rVV10": 827, "PBEsol": 798}, "normal_intensity_km_per_mol": {"r²SCAN+rVV10": 15, "PBEsol": 13}, "in_plane_intensity_km_per_mol": {"PBEsol": 290}, "bond_Å": {"r²SCAN+rVV10": 1.733, "PBEsol": 1.743}, "force_constant_eV_per_Å2": 18.5}, {"assignment": "bend of OH on Ga", "at": "O66", "share_percent": 72, "modes": 1, "harmonic_per_cm": {"r²SCAN+rVV10": 819, "PBEsol": 825}, "harmonic_with_D_per_cm": 606, "normal_intensity_km_per_mol": {"r²SCAN+rVV10": 0.2, "PBEsol": 8.4}, "in_plane_intensity_km_per_mol": {"PBEsol": 97}}, {"assignment": "bend of OH on Ga and In", "at": "O82", "share_percent": 30, "mixed_with": "Al–O stretch of O on Al and two Zn (21%)", "modes": 1, "harmonic_per_cm": {"r²SCAN+rVV10": 810, "PBEsol": 785}, "normal_intensity_km_per_mol": {"r²SCAN+rVV10": 0.0, "PBEsol": 0.7}, "in_plane_intensity_km_per_mol": {"PBEsol": 200}}, {"assignment": "bend of OH on Al and In", "at": "O99", "share_percent": 60, "mixed_with": "bend of OH on Ga and In (23%)", "modes": 1, "harmonic_per_cm": {"r²SCAN+rVV10": 756, "PBEsol": 725}, "normal_intensity_km_per_mol": {"r²SCAN+rVV10": 19, "PBEsol": 17}, "in_plane_intensity_km_per_mol": {"PBEsol": 290}}, {"assignment": "bend of OH on two Zn", "at": "O61", "modes": 1, "harmonic_per_cm": {"r²SCAN+rVV10": 741, "PBEsol": 751}, "harmonic_with_D_per_cm": 569, "normal_intensity_km_per_mol": {"r²SCAN+rVV10": 0.4, "PBEsol": 0.4}, "in_plane_intensity_km_per_mol": {"PBEsol": 220}}, {"assignment": "Al–O stretch of OH on Al and In", "at": "O99", "share_percent": 67, "mixed_with": "Al–O stretch of O on Al and two Zn (16%)", "modes": 1, "harmonic_per_cm": {"r²SCAN+rVV10": 710, "PBEsol": 688}, "harmonic_with_D_per_cm": 705, "normal_intensity_km_per_mol": {"r²SCAN+rVV10": 8.6, "PBEsol": 13}, "in_plane_intensity_km_per_mol": {"PBEsol": 96}, "bond_Å": {"r²SCAN+rVV10": 1.764, "PBEsol": 1.775}, "force_constant_eV_per_Å2": 15.8}, {"assignment": "Ga–O stretch of OH on Ga", "at": "O66", "modes": 1, "harmonic_per_cm": {"r²SCAN+rVV10": 681, "PBEsol": 668}, "harmonic_with_D_per_cm": 681, "normal_intensity_km_per_mol": {"r²SCAN+rVV10": 14, "PBEsol": 17}, "in_plane_intensity_km_per_mol": {"PBEsol": 96}, "bond_Å": {"r²SCAN+rVV10": 1.789, "PBEsol": 1.783}, "force_constant_eV_per_Å2": 20.1}, {"assignment": "Al–O stretch of O on Al, In and Zn", "at": "O68", "share_percent": 42, "mixed_with": "Zn–O stretch of O on Al, In and Zn (17%)", "modes": 1, "harmonic_per_cm": {"r²SCAN+rVV10": 659, "PBEsol": 642}, "harmonic_with_D_per_cm": 661, "normal_intensity_km_per_mol": {"r²SCAN+rVV10": 54, "PBEsol": 45}, "in_plane_intensity_km_per_mol": {"PBEsol": 71}, "bond_Å": {"r²SCAN+rVV10": 1.802, "PBEsol": 1.807}, "force_constant_eV_per_Å2": 11.4}, {"assignment": "Al–O stretch of O on Al, In and Zn", "at": "O68", "share_percent": 28, "mixed_with": "skeletal bend at Al on Cl and three O (19%); Zn–O stretch of O on Al, In and Zn (18%)", "modes": 1, "harmonic_per_cm": {"r²SCAN+rVV10": 601, "PBEsol": 585}, "normal_intensity_km_per_mol": {"r²SCAN+rVV10": 21, "PBEsol": 12}, "in_plane_intensity_km_per_mol": {"PBEsol": 390}, "bond_Å": {"r²SCAN+rVV10": 1.802, "PBEsol": 1.807}, "force_constant_eV_per_Å2": 11.4}, {"assignment": "Zn–O stretch of O on Al and two Zn", "at": "O94", "share_percent": 64, "modes": 2, "harmonic_per_cm": {"r²SCAN+rVV10": 508, "PBEsol": 493}, "range_per_cm": [495, 509], "by_field_per_cm": {"normal": 499, "in_plane": 509}, "harmonic_with_D_per_cm": 499, "normal_intensity_km_per_mol": {"r²SCAN+rVV10": 29, "PBEsol": 21}, "in_plane_intensity_km_per_mol": {"PBEsol": 470}, "bond_Å": {"r²SCAN+rVV10": 1.926, "PBEsol": 1.926}, "force_constant_eV_per_Å2": 8.4}, {"assignment": "Al–Cl stretch of Cl on Al", "at": "Cl106", "share_percent": 42, "mixed_with": "Zn–O stretch of O on Al and two Zn (21%)", "coupling_percent": 5, "modes": 1, "harmonic_per_cm": {"r²SCAN+rVV10": 447, "PBEsol": 428}, "harmonic_with_D_per_cm": 445, "normal_intensity_km_per_mol": {"r²SCAN+rVV10": 0.0, "PBEsol": 20}, "in_plane_intensity_km_per_mol": {"PBEsol": 28}, "bond_Å": {"r²SCAN+rVV10": 2.157, "PBEsol": 2.168}, "force_constant_eV_per_Å2": 9.9}, {"assignment": "symmetric Zn–O stretch of OH on two Zn", "at": "O61", "coupling_percent": 7, "modes": 1, "harmonic_per_cm": {"r²SCAN+rVV10": 427, "PBEsol": 418}, "harmonic_with_D_per_cm": 417, "normal_intensity_km_per_mol": {"r²SCAN+rVV10": 0.2, "PBEsol": 0.4}, "in_plane_intensity_km_per_mol": {"PBEsol": 60}, "bond_Å": {"r²SCAN+rVV10": 1.974, "PBEsol": 1.975}, "force_constant_eV_per_Å2": 6.4}, {"assignment": "bend of OH on Al and In", "at": "O99", "share_percent": 50, "coupling_percent": 6, "modes": 1, "harmonic_per_cm": {"r²SCAN+rVV10": 414}, "harmonic_with_D_per_cm": 347, "normal_intensity_km_per_mol": {"r²SCAN+rVV10": 60}}], "strongest_left_out_for_their_coupling": ["skeletal bend at Zn on four O", "In–O stretch of OH on Ga and In", "Ga–O stretch of OH on Ga and Zn", "bend of OH on Ga and In", "Ga–O stretch of OH on Ga and In", "bend of OH on Ga and Zn"], "agreement": "PBEsol's wavenumbers lie a mean 2.5% below r²SCAN+rVV10's, and it agrees on the order of 54 of 54 pairs of bands 20 to 200 cm⁻¹ apart.", "positions_Å": "O61 2.55 8.47 14.33; Zn62 -1.47 11.14 14.57; In63 2.13 13.72 15.14; O66 -3.53 5.38 16.31; O68 1.55 11.72 14.62; Zn73 -0.73 8.69 15.38; Zn75 1.64 10.08 13.63; O76 4.08 14.12 15.20; Ga81 -2.40 6.45 15.42; O82 1.06 15.35 15.97; O94 -0.58 10.45 16.13; H95 1.27 15.97 16.68; O96 5.05 9.59 14.97; H97 4.82 10.39 15.46; H98 2.80 8.60 15.25; O99 1.24 12.78 16.98; H100 0.56 13.37 17.34; H101 -4.24 5.82 16.78; O102 1.11 6.60 13.34; H103 1.62 7.31 13.82; Al105 0.97 11.21 16.24; Cl106 2.38 9.84 17.15"}, "difference_spectrum": {"about": "r²SCAN+rVV10's harmonic spectrum of the moving groups alone, after the step less before, for a field along the normal, with Gaussian lines 20 cm⁻¹ wide at half height. These are its largest peaks above 1150 cm⁻¹ that come from the bands given, each as the km/mol of one line of the same height. A band that only shifts makes a loss beside a gain, though one of the two can be too low or too weak to be listed. Gases aren't included. Nor are any groups that were held, whose intensities can change by as much or more, as an adsorbate screens or turns them.", "peaks": [{"per_cm": 3831, "gain": 18, "mostly": "O–H stretch of OH on Al and In"}, {"per_cm": 3802, "gain": 11, "mostly": "O–H stretch of OH on Ga and In"}, {"per_cm": 3773, "loss": 27, "mostly": "O–H stretch of OH on Ga and In"}, {"per_cm": 3751, "loss": 14, "mostly": "O–H stretch of OH on Ga and In"}, {"per_cm": 3659, "loss": 9.2, "mostly": "O–H stretch of hydrogen-bonded OH on two Zn"}, {"per_cm": 3638, "gain": 75, "mostly": "O–H stretch of weakly hydrogen-bonded OH on two Zn"}, {"per_cm": 3340, "loss": 15, "mostly": "O–H stretch of hydrogen-bonded OH on Ga and In"}, {"per_cm": 3058, "loss": 210, "mostly": "O–H stretch of hydrogen-bonded OH on Al and In"}, {"per_cm": 2956, "gain": 39, "mostly": "O–H stretch of hydrogen-bonded OH on Ga and In"}, {"per_cm": 1231, "mostly": "bend of OH on Ga and In"}, {"per_cm": 1211, "loss": 6.1, "mostly": "bend of OH on Al and In"}]}, "notes": ["rev-vdW-DF2 gives no values after the step. It relaxed to another structure than r²SCAN+rVV10's, in which Zn60–O96 parted."], "notes_on_the_results": {"doubts": ["In the step, Zn60–O96 formed too. The equation doesn't show that."]}, "run_times": ["r²SCAN+rVV10 relaxation in VASP, after a rough warm-up in PBEsol, 2 runs (105 to 107 atoms): 2,951 to 4,124 s each on 32 vCPUs (AMD EPYC, Intel Xeon).", "r²SCAN+rVV10 force constants and dipole derivatives by finite differences in VASP, after a rough warm-up in PBEsol, 24 runs (105 to 107 atoms): 2,026 to 17,258 s each on 32 vCPUs (AMD EPYC, Intel Xeon).", "rev-vdW-DF2 relaxation in VASP, after a rough warm-up in PBEsol, 2 runs (105 to 107 atoms): 2,617 to 5,583 s each on 16 vCPUs (AMD EPYC, Intel Xeon).", "rev-vdW-DF2 force constants and dipole derivatives by finite differences in VASP, after a rough warm-up in PBEsol, 22 runs (105 to 107 atoms): 1,697 to 10,573 s each on 16 vCPUs (AMD EPYC, Intel Xeon).", "PBEsol relaxation in VASP, after a rough warm-up in PBEsol, 2 runs (105 to 107 atoms): 1,529 to 2,148 s each on 16 vCPUs (AMD EPYC).", "PBEsol force constants and dipole derivatives by finite differences in VASP, after a rough warm-up in PBEsol, 22 runs (105 to 107 atoms): 771 to 7,062 s each on 16 vCPUs (AMD EPYC, Intel Xeon).", "PBEsol Born charges by perturbation theory in VASP, after a rough warm-up in PBEsol, 2 runs (105 to 107 atoms): 8,893 to 9,622 s each on 16 vCPUs (AMD EPYC, Intel Xeon)."]}